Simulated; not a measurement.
{"material": "amorphous La₂Si₂O₇ on monolayer WSe₂", "family": "amorphous insulators on monolayer channels", "design": {"channel": "WSe2", "host": "Si", "guest": "La", "share": 0.5, "nitrogen": 0}, "what": "one periodic stack of amorphous La₂Si₂O₇ and monolayer WSe₂, with two interfaces", "formula": "La22W12H8O81Se24Si22", "method": "A stack is periodic, with one perfect trigonal prismatic sheet of 12 formula units between the two faces of a film of the insulator. The film was melted and quenched alone by the learned potential PET-MAD, with every mass set to 25 u, and four hydrogens on each face, which extra anions balance (two H₂O in an oxide). Restraints kept it within 21 Å, the anions apart, and each hydrogen on an anion near its face. That potential, with D3's dispersion, laid the sheet on the film and set the stack's height. Then r²SCAN+rVV10 relaxed its atoms for up to about eight steps at Γ, and r²SCAN at one other k-point lined up the sheet and the film's middle by the potentials at their atoms. The insulator's edges are medians over 6 cells of the glass alone, which PET-MAD quenched and r²SCAN relaxed. They are from PBE0 with 1/ε∞ of exact exchange, in one snapshot of PET-MAD's zero-point and 300 K vibrations. The sheet is cut from the 2H crystal, as r²SCAN+rVV10 relaxes that. Its edges are the free sheet's in HSE06, each moved as spin–orbit coupling moves r²SCAN's. The code is our DFT code, but for the crystal, the spin–orbit shifts and the glass's ε∞, which are VASP's.", "check_against_measurements": {"summary": "This method failed its check, against 20 barriers for holes by photoemission on MoS₂ and WS₂ of one or more layers. A change of insulator was 1.31 eV off (root mean square), where 0.5 was allowed and predicting no change gives 1.28. The values were 1.0 eV off, and the worst, one each of TiO₂ and ZnO, 2.5 eV. Three changes of channel on silica were 0.95 eV off, against 0.57. Six conduction edges by internal photoemission were from 0.4 eV too low to 1.4 eV too high. These figures are from before hydrogen was tethered to the anions in the melt. The channel's gap, which the barrier for electrons subtracts, is unchecked, as are the density, the permittivity and the bonds.", "properties": {}}, "caveats": ["The barriers rest on the dipoles of the film's faces, which the potential and the assumed amount of hydrogen set, and the standard errors leave that out. The potential feels no long-range field, and nothing keeps a film unpolarised. So a stack's barriers are for the film's middle, between faces whose own can differ by 2 eV. An insulator that is grown on a sheet may meet it quite differently, and its screening of the sheet's gap isn't included.", "A stack has a gap if r²SCAN gives it over 0.3 eV at its one k-point. The others are averaged in, and the mean is unsound if they are the majority.", "By our own rule, a cell is partly crystallised if its cations' strongest Bragg peak is over half a perfect crystal's. Glassy ones have 0.15 to 0.4 of it, and some lie between.", "The hybrid's gaps of these glasses can miss those of real films by about 2 eV either way. Silica's is 9.9 eV against a measured 8.9 (Afanas'ev and Stesmans, 2000).", "The quick quench leaves defects in some films, such as molecules of water, or silicon with under four anions."], "against_photoemission": "This very pair wasn't compared. In the check's SiO₂ on multilayer WSe₂, the insulator's conduction edge over the channel's valence edge is 0.41 eV below one group's measured value. This design may miss by another amount.", "this_stack": {"electron_barrier_ev": 2.146, "hole_barrier_ev": 2.844, "r2scan_gap_at_one_k_point_ev": 2.267}, "mean_of_all_stacks": {"electron_barrier_ev": 2.345, "hole_barrier_ev": 2.643, "percent_with_a_gap": 100.0}, "partly_crystallised": false, "strongest_bragg_peak_of_the_cations": 0.174, "closest_pair_across_without_hydrogen": {"atoms": "Se–O", "angstrom": 2.93}, "hydrogens_on_no_anion": 0, "oxygens_with_two_or_more_hydrogens": 2, "silicons_with_under_four_anions": 0, "quench_ps": 14.4, "structure_from_learned_potential": {"lattice_angstrom": [[11.424, 0.0, 0.0], [-5.712, 9.894, 0.0], [0.0, 0.0, 25.061]], "sites_fractional": [["W", 0.1729, 0.6366, 0.0697], ["Se", 0.8377, 0.302, 0.0048], ["Se", 0.8391, 0.3029, 0.136], ["W", 0.3399, 0.9674, 0.0718], ["Se", 0.0045, 0.6351, 0.0034], ["Se", 0.0056, 0.6354, 0.1362], ["W", 0.172, 0.1359, 0.0707], ["Se", 0.8392, 0.8019, 0.0035], ["Se", 0.838, 0.8015, 0.1363], ["W", 0.3399, 0.4691, 0.0694], ["Se", 0.0061, 0.1354, 0.004], ["Se", 0.0053, 0.1366, 0.1367], ["W", 0.5053, 0.8018, 0.0699], ["Se", 0.1719, 0.4692, 0.0037], ["Se", 0.1746, 0.4702, 0.135], ["W", 0.505, 0.3019, 0.0714], ["Se", 0.174, 0.9681, 0.0058], ["Se", 0.1707, 0.9678, 0.1367], ["W", 0.6715, 0.6347, 0.0699], ["Se", 0.3388, 0.3001, 0.0041], ["Se", 0.3379, 0.303, 0.137], ["W", 0.8389, 0.9689, 0.0703], ["Se", 0.5057, 0.6356, 0.0027], ["Se", 0.5052, 0.6353, 0.1361], ["W", 0.6712, 0.1336, 0.0709], ["Se", 0.3393, 0.8035, 0.0037], ["Se", 0.339, 0.8001, 0.1373], ["W", 0.8378, 0.4698, 0.0703], ["Se", 0.5047, 0.1345, 0.0057], ["Se", 0.506, 0.1352, 0.1379], ["W", 0.0046, 0.8009, 0.0701], ["Se", 0.67, 0.4666, 0.0047], ["Se", 0.6719, 0.4697, 0.1372], ["W", 0.0063, 0.3024, 0.0701], ["Se", 0.6728, 0.9686, 0.0039], ["Se", 0.6719, 0.9673, 0.1368], ["La", 0.3619, 0.5192, 0.8247], ["Si", 0.1676, 0.6981, 0.5469], ["O", 0.6672, 0.392, 0.7991], ["Si", 0.1783, 0.2925, 0.7104], ["O", 0.188, 0.3615, 0.8798], ["O", 0.744, 0.8902, 0.3379], ["La", 0.283, 0.8521, 0.7892], ["La", 0.5167, 0.0551, 0.6757], ["O", 0.9161, 0.9632, 0.262], ["O", 0.2135, 0.8558, 0.5382], ["Si", 0.8601, 0.5043, 0.5613], ["O", 0.0802, 0.5981, 0.6737], ["La", 0.3339, 0.3496, 0.5026], ["O", 0.1386, 0.3201, 0.3478], ["O", 0.8762, 0.2085, 0.3756], ["O", 0.2943, 0.0159, 0.718], ["Si", 0.1984, 0.548, 0.4514], ["O", 0.0515, 0.6396, 0.2652], ["O", 0.8859, 0.1236, 0.5914], ["O", 0.2814, 0.0585, 0.6187], ["O", 0.6484, 0.8115, 0.738], ["O", 0.6232, 0.9807, 0.4047], ["Si", 0.2028, 0.996, 0.8736], ["O", 0.5833, 0.2606, 0.8878], ["O", 0.5946, 0.4837, 0.4722], ["O", 0.6333, 0.6635, 0.8158], ["O", 0.8189, 0.0778, 0.7867], ["O", 0.2566, 0.2135, 0.6879], ["Si", 0.4011, 0.1636, 0.5794], ["O", 0.649, 0.2657, 0.4671], ["O", 0.2698, 0.6768, 0.5817], ["O", 0.8816, 0.7482, 0.4329], ["O", 0.7761, 0.5484, 0.6009], ["O", 0.5043, 0.0943, 0.8013], ["O", 0.8699, 0.7013, 0.3244], ["O", 0.2179, 0.0616, 0.8136], ["La", 0.6545, 0.1947, 0.371], ["O", 0.7551, 0.1703, 0.6899], ["O", 0.4833, 0.773, 0.3411], ["O", 0.4111, 0.7544, 0.8488], ["Si", 0.3614, 0.1608, 0.3011], ["O", 0.0123, 0.4624, 0.3401], ["O", 0.152, 0.8523, 0.3481], ["O", 0.118, 0.2324, 0.5351], ["O", 0.47, 0.3956, 0.8502], ["Si", 0.6182, 0.4067, 0.8589], ["O", 0.7434, 0.4561, 0.3967], ["O", 0.2414, 0.9363, 0.4411], ["Si", 0.0866, 0.5282, 0.2814], ["La", 0.9437, 0.7209, 0.6674], ["O", 0.3572, 0.0162, 0.8873], ["Si", 0.0197, 0.341, 0.3733], ["Si", 0.6926, 0.4237, 0.459], ["O", 0.9386, 0.9688, 0.5161], ["O", 0.3916, 0.5198, 0.3524], ["O", 0.2133, 0.6096, 0.7649], ["O", 0.8455, 0.3607, 0.5737], ["O", 0.3429, 0.1171, 0.518], ["La", 0.7868, 0.7381, 0.5143], ["La", 0.497, 0.7918, 0.4676], ["O", 0.617, 0.0493, 0.883], ["La", 0.9672, 0.3372, 0.6493], ["O", 0.1022, 0.0372, 0.3886], ["Si", 0.6254, 0.7879, 0.6046], ["La", 0.6753, 0.8944, 0.8337], ["La", 0.8186, 0.9934, 0.6876], ["O", 0.2494, 0.5945, 0.2922], ["O", 0.039, 0.3974, 0.2432], ["Si", 0.2119, 0.0539, 0.6762], ["Si", 0.5161, 0.1039, 0.8677], ["O", 0.8728, 0.2296, 0.8783], ["O", 0.0136, 0.6336, 0.5711], ["Si", 0.961, 0.1162, 0.536], ["O", 0.0512, 0.9524, 0.6762], ["O", 0.3218, 0.5479, 0.4805], ["O", 0.6283, 0.8179, 0.5408], ["O", 0.7376, 0.5354, 0.8884], ["La", 0.0451, 0.1365, 0.838], ["O", 0.3158, 0.3104, 0.4152], ["Si", 0.2932, 0.3509, 0.3578], ["La", 0.0485, 0.8405, 0.2655], ["O", 0.144, 0.633, 0.4854], ["La", 0.8945, 0.0034, 0.4172], ["La", 0.8816, 0.7089, 0.8346], ["O", 0.1436, 0.0732, 0.9073], ["O", 0.6203, 0.0357, 0.3064], ["O", 0.1122, 0.8326, 0.8656], ["O", 0.9561, 0.4176, 0.7441], ["O", 0.2105, 0.4201, 0.6734], ["O", 0.3606, 0.1007, 0.3616], ["O", 0.5299, 0.1451, 0.5883], ["O", 0.3433, 0.2926, 0.3094], ["La", 0.9864, 0.6566, 0.3905], ["La", 0.5647, 0.4605, 0.6523], ["O", 0.0187, 0.1936, 0.7048], ["Si", 0.3192, 0.9704, 0.4973], ["O", 0.2648, 0.6419, 0.3968], ["O", 0.6747, 0.7783, 0.4404], ["O", 0.5425, 0.2753, 0.6952], ["La", 0.6942, 0.1369, 0.5329], ["La", 0.4145, 0.2448, 0.7709], ["O", 0.5953, 0.8959, 0.6353], ["O", 0.4012, 0.8518, 0.7179], ["O", 0.7566, 0.652, 0.7236], ["La", 0.6852, 0.6486, 0.3714], ["O", 0.8276, 0.5164, 0.4985], ["O", 0.7727, 0.8056, 0.6211], ["Si", 0.2093, 0.9869, 0.385], ["O", 0.5252, 0.2238, 0.2855], ["O", 0.0705, 0.4072, 0.4331], ["O", 0.4592, 0.9691, 0.4956], ["O", 0.2553, 0.0498, 0.2624], ["O", 0.487, 0.5384, 0.7317], ["La", 0.3471, 0.6625, 0.6691], ["Si", 0.3448, 0.6322, 0.3433], ["O", 0.029, 0.687, 0.7594], ["O", 0.8723, 0.1379, 0.4881], ["O", 0.5108, 0.6317, 0.6173], ["Si", 0.622, 0.9237, 0.3437], ["Si", 0.0697, 0.5748, 0.7388], ["O", 0.2248, 0.3182, 0.7726], ["La", 0.7643, 0.248, 0.78], ["Si", 0.6328, 0.6654, 0.7508], ["O", 0.8801, 0.9042, 0.8467], ["O", 0.4322, 0.3164, 0.5832], ["H", 0.9352, 0.0469, 0.2454], ["H", 0.9674, 0.3767, 0.2179], ["H", 0.8421, 0.9383, 0.2892], ["H", 0.5383, 0.1656, 0.2611], ["H", 0.4003, 0.7759, 0.8852], ["H", 0.7747, 0.1635, 0.8876], ["H", 0.2179, 0.3448, 0.9135], ["H", 0.9072, 0.2915, 0.9082]]}, "structure_after_r2scan": {"lattice_angstrom": [[11.424, 0.0, 0.0], [-5.712, 9.894, 0.0], [0.0, 0.0, 25.061]], "sites_fractional": [["W", 0.1824, 0.6034, 0.072], ["Se", 0.8475, 0.2692, 0.0068], ["Se", 0.8479, 0.2695, 0.1389], ["W", 0.3486, 0.9352, 0.0732], ["Se", 0.0142, 0.6021, 0.0051], ["Se", 0.0153, 0.6025, 0.1383], ["W", 0.1816, 0.1036, 0.0724], ["Se", 0.8484, 0.7699, 0.0054], ["Se", 0.8486, 0.7694, 0.1391], ["W", 0.3498, 0.4357, 0.0716], ["Se", 0.0148, 0.1039, 0.0061], ["Se", 0.0158, 0.1042, 0.1393], ["W", 0.5152, 0.7692, 0.0723], ["Se", 0.1819, 0.4365, 0.0058], ["Se", 0.1856, 0.4375, 0.1381], ["W", 0.5144, 0.269, 0.0733], ["Se", 0.1823, 0.9362, 0.0066], ["Se", 0.1804, 0.9352, 0.1386], ["W", 0.682, 0.6023, 0.0723], ["Se", 0.3485, 0.2675, 0.0051], ["Se", 0.3478, 0.27, 0.1394], ["W", 0.8488, 0.9368, 0.0727], ["Se", 0.5163, 0.6031, 0.005], ["Se", 0.5149, 0.6021, 0.1386], ["W", 0.6805, 0.1014, 0.0731], ["Se", 0.349, 0.7706, 0.0054], ["Se", 0.3484, 0.768, 0.1394], ["W", 0.8475, 0.4366, 0.0725], ["Se", 0.5144, 0.1022, 0.007], ["Se", 0.5147, 0.1022, 0.1401], ["W", 0.0143, 0.7684, 0.0719], ["Se", 0.68, 0.4344, 0.0063], ["Se", 0.6815, 0.4365, 0.1397], ["W", 0.016, 0.2704, 0.0728], ["Se", 0.6824, 0.9365, 0.0058], ["Se", 0.6813, 0.9349, 0.1395], ["La", 0.3472, 0.5162, 0.8239], ["Si", 0.1665, 0.7155, 0.5464], ["O", 0.6585, 0.3936, 0.8032], ["Si", 0.1692, 0.2889, 0.7093], ["O", 0.1719, 0.3541, 0.8784], ["O", 0.7484, 0.9107, 0.3383], ["La", 0.2725, 0.8526, 0.7884], ["La", 0.5048, 0.0546, 0.671], ["O", 0.9201, 0.9891, 0.2623], ["O", 0.217, 0.8736, 0.5358], ["Si", 0.8631, 0.5199, 0.5606], ["O", 0.0645, 0.5917, 0.6731], ["La", 0.3355, 0.3685, 0.5029], ["O", 0.1404, 0.3374, 0.3457], ["O", 0.8782, 0.2284, 0.3732], ["O", 0.2913, 0.0215, 0.7173], ["Si", 0.1998, 0.5656, 0.4513], ["O", 0.0514, 0.661, 0.2654], ["O", 0.8819, 0.1337, 0.5887], ["O", 0.2997, 0.0725, 0.6182], ["O", 0.6245, 0.8013, 0.7383], ["O", 0.6237, 0.0018, 0.404], ["Si", 0.1896, 0.9899, 0.8739], ["O", 0.5663, 0.2567, 0.8906], ["O", 0.5963, 0.503, 0.4699], ["O", 0.6176, 0.6608, 0.818], ["O", 0.7955, 0.0694, 0.7828], ["O", 0.2541, 0.2177, 0.6853], ["Si", 0.4115, 0.1822, 0.5771], ["O", 0.6502, 0.2847, 0.463], ["O", 0.2634, 0.6899, 0.5829], ["O", 0.8882, 0.7696, 0.4329], ["O", 0.7736, 0.5526, 0.6018], ["O", 0.4929, 0.093, 0.8036], ["O", 0.8773, 0.7293, 0.3255], ["O", 0.2077, 0.0553, 0.8134], ["La", 0.6576, 0.2152, 0.3671], ["O", 0.7445, 0.1692, 0.6871], ["O", 0.4883, 0.7911, 0.3418], ["O", 0.3983, 0.7528, 0.8472], ["Si", 0.3671, 0.1843, 0.2985], ["O", 0.0165, 0.483, 0.3393], ["O", 0.1661, 0.8682, 0.3458], ["O", 0.12, 0.2448, 0.5348], ["O", 0.4546, 0.3917, 0.8517], ["Si", 0.6029, 0.4042, 0.8623], ["O", 0.749, 0.4801, 0.3949], ["O", 0.2571, 0.9561, 0.4383], ["Si", 0.0908, 0.5521, 0.2809], ["La", 0.9371, 0.7237, 0.6688], ["O", 0.3435, 0.0098, 0.8888], ["Si", 0.0224, 0.3597, 0.3718], ["Si", 0.6948, 0.4435, 0.4567], ["O", 0.9429, 0.9804, 0.5164], ["O", 0.3919, 0.5386, 0.3531], ["O", 0.2046, 0.6085, 0.7633], ["O", 0.8592, 0.38, 0.5704], ["O", 0.3512, 0.1344, 0.5164], ["La", 0.7899, 0.7516, 0.5155], ["La", 0.5014, 0.808, 0.4662], ["O", 0.604, 0.0457, 0.8855], ["La", 0.9578, 0.3356, 0.6494], ["O", 0.1111, 0.049, 0.3842], ["Si", 0.614, 0.7812, 0.6054], ["La", 0.6608, 0.8919, 0.834], ["La", 0.7996, 0.9906, 0.6895], ["O", 0.2537, 0.6184, 0.2918], ["O", 0.0469, 0.4238, 0.2414], ["Si", 0.2145, 0.0596, 0.6729], ["Si", 0.5031, 0.1005, 0.8701], ["O", 0.8629, 0.2224, 0.875], ["O", 0.0118, 0.6573, 0.5697], ["Si", 0.9632, 0.1276, 0.5351], ["O", 0.0558, 0.9538, 0.6688], ["O", 0.323, 0.5656, 0.4806], ["O", 0.6147, 0.8018, 0.5409], ["O", 0.7196, 0.5337, 0.8926], ["La", 0.0344, 0.1307, 0.8349], ["O", 0.3132, 0.325, 0.4151], ["Si", 0.2952, 0.3696, 0.3577], ["La", 0.0519, 0.865, 0.2664], ["O", 0.142, 0.6474, 0.4853], ["La", 0.905, 0.0145, 0.4161], ["La", 0.8664, 0.7016, 0.8355], ["O", 0.13, 0.0673, 0.9071], ["O", 0.6236, 0.0531, 0.3049], ["O", 0.0981, 0.8268, 0.8654], ["O", 0.946, 0.4148, 0.7462], ["O", 0.1969, 0.4176, 0.6739], ["O", 0.3714, 0.1215, 0.358], ["O", 0.5455, 0.1723, 0.5859], ["O", 0.3516, 0.3166, 0.3095], ["La", 0.9935, 0.6789, 0.3899], ["La", 0.5639, 0.4624, 0.6549], ["O", 0.0099, 0.1851, 0.705], ["Si", 0.3272, 0.9874, 0.496], ["O", 0.2673, 0.6616, 0.3971], ["O", 0.6833, 0.801, 0.4399], ["O", 0.5448, 0.2772, 0.6985], ["La", 0.7043, 0.1618, 0.5277], ["La", 0.4056, 0.2443, 0.7719], ["O", 0.5837, 0.8912, 0.6343], ["O", 0.3896, 0.8538, 0.7161], ["O", 0.7494, 0.6562, 0.7269], ["La", 0.6888, 0.6686, 0.3712], ["O", 0.8266, 0.5322, 0.4982], ["O", 0.7635, 0.804, 0.6217], ["Si", 0.2228, 0.004, 0.3819], ["O", 0.5287, 0.246, 0.2802], ["O", 0.0736, 0.4246, 0.4318], ["O", 0.4666, 0.9842, 0.4974], ["O", 0.2557, 0.0744, 0.261], ["O", 0.4783, 0.5267, 0.7341], ["La", 0.3374, 0.6632, 0.6695], ["Si", 0.3474, 0.6525, 0.3434], ["O", 0.0194, 0.6854, 0.7592], ["O", 0.8768, 0.1471, 0.4854], ["O", 0.5003, 0.6264, 0.6207], ["Si", 0.626, 0.9437, 0.3438], ["Si", 0.0586, 0.5718, 0.7385], ["O", 0.2158, 0.3132, 0.7716], ["La", 0.7453, 0.2456, 0.7773], ["Si", 0.6196, 0.6609, 0.7531], ["O", 0.8693, 0.9021, 0.8425], ["O", 0.4343, 0.3316, 0.5825], ["H", 0.9549, 0.0831, 0.254], ["H", 0.9623, 0.3885, 0.2226], ["H", 0.8463, 0.9622, 0.2899], ["H", 0.5402, 0.1873, 0.2555], ["H", 0.3883, 0.7787, 0.8829], ["H", 0.7663, 0.1622, 0.8871], ["H", 0.2047, 0.3301, 0.9097], ["H", 0.9081, 0.2874, 0.9033]]}, "definitions": "The barrier for holes is the channel's valence edge less the insulator's, and that for electrons is the insulator's conduction edge less the channel's. By our own rule, the glass's valence edge passes over one filled level for every 20 anions, which in oxides usually puts it 0.2 to 0.7 eV under the highest, and with nitrogen can put it further. Its conduction edge passes over up to as many empty levels that are spread over fewer than ten atoms.", "run_times": ["r²SCAN and HSE06 on the channel in our DFT code, 2 runs (3 to 12 atoms): 24 to 45 s each on 16 vCPUs (AMD EPYC, Intel Xeon).", "melt, quench and vibrations of the glass with PET-MAD, 6 runs (99 atoms): 2,179 to 2,580 s each on 4 vCPUs (AMD EPYC).", "r²SCAN relaxation of the glass in our DFT code, 6 runs (99 atoms): 121 to 336 s each on 16 vCPUs (AMD EPYC, Intel Xeon).", "levels of the glass in our DFT code, once with HSE06 and twice with dielectric-dependent PBE0, 6 runs (99 atoms): 197 to 767 s each on 16 vCPUs (AMD EPYC, Intel Xeon).", "melt and quench of the film with PET-MAD, 16 runs (133 atoms): 1,903 to 3,085 s each on 4 vCPUs (AMD EPYC).", "relaxation of the sheet on the film with PET-MAD and D3, 16 runs (169 atoms): 377 to 664 s each on 4 vCPUs (AMD EPYC).", "r²SCAN+rVV10 relaxation of the stack in our DFT code, 16 runs (169 atoms): 89 to 166 s each on 16 vCPUs (AMD EPYC, Intel Xeon)."]}